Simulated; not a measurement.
{"formula": "Cd2SnSiAs4", "space_group": "I-42m", "property": "Seebeck coefficient against doping and temperature", "of": {"carriers": "holes"}, "method": {"name": "Boltzmann equation at a constant relaxation time, on r²SCAN's bands with spin–orbit coupling and without rVV10", "program": "The DFT code and BoltzTraP2 26.3.1", "known_error": "In our tests on six undoped semimetals at 300 K, it had the wrong sign in four, and missed the measured coefficients by 9 to 177 μV/K. In later tests with the DFT code on ScAs and WSi₂, whose bands overlap by over 1 eV, it had the right signs, and missed their small coefficients by up to 7 μV/K. In our tests on 18 doped crystals with gaps under 1 eV in r²SCAN, it missed 76 measured coefficients by 24 μV/K in the median, and nine in ten by under 100."}, "notes": ["BoltzTraP2 interpolated the bands from 304 k-points that symmetry leaves distinct, and misses further points near the edges by about 1 meV.", "The undoped values hang on the gap, and the coefficient above all on the assumption that electrons and holes have the same relaxation time.", "Each mass is that of one parabolic band with as many holes and the same conductivity or Seebeck coefficient. Those are of the holes alone, and count the undoped crystal's own among them.", "The values without an axis are for grains of all orientations side by side.", "While one sign of carrier conducts, the coefficient depends on how the relaxation time changes with energy, and not on its length. The second set of values has scattering in proportion to the density of states, which in doped crystals missed measurements by more, nearly always falling short, and sometimes had the wrong sign.", "Doping only moves the Fermi level in the static crystal's bands, which is crude at 10²¹ per cm³. Phonon drag and polarons are left out, and whether the crystal can be so doped or so heated isn't calculated."], "caution": "Some of these results are doubtful; see the notes after them.", "values": {"net_doping_per_cm3": [1e+18, 1e+19, 1e+20, 1e+21], "seebeck_coefficient_microvolt_per_K": {"300 K": [-40, 97, 136, 55], "600 K": [-41, -9, 171, 99], "900 K": [-38, -26, 97, 128]}, "seebeck_coefficient_with_scattering_by_density_of_states_microvolt_per_K": {"300 K": [-93, -66, 35, 19], "600 K": [-100, -102, -54, 43], "900 K": [-88, -90, -90, 38]}, "seebeck_coefficient_by_axis_microvolt_per_K": {"a": {"300 K": [-52, 87, 140, 57], "600 K": [-47, -15, 174, 101], "900 K": [-45, -32, 94, 130]}, "c": {"300 K": [2, 124, 126, 46], "600 K": [-18, 14, 162, 89], "900 K": [-13, -1, 106, 120]}}, "conductivity_over_relaxation_time_1e18_per_ohm_m_s": {"300 K": [1.2, 1.2, 6.0, 47], "600 K": [4.4, 4.2, 6.4, 45], "900 K": [9.1, 8.9, 9.3, 42]}, "conductivity_over_relaxation_time_by_axis_1e18_per_ohm_m_s": {"a": {"300 K": [1.4, 1.4, 6.6, 57], "600 K": [5.2, 5.0, 7.4, 54], "900 K": [11, 11, 11, 51]}, "c": {"300 K": [0.81, 0.94, 4.7, 27], "600 K": [2.8, 2.7, 4.5, 26], "900 K": [5.3, 5.2, 5.7, 25]}}, "undoped_seebeck_coefficient_microvolt_per_K": {"300 K": -55, "600 K": -45, "900 K": -40}, "undoped_seebeck_coefficient_with_scattering_by_density_of_states_microvolt_per_K": {"300 K": -95, "600 K": -100, "900 K": -88}, "undoped_seebeck_coefficient_by_axis_microvolt_per_K": {"a": {"300 K": -67, "600 K": -51, "900 K": -46}, "c": {"300 K": -16, "600 K": -21, "900 K": -14}}, "undoped_conductivity_over_relaxation_time_1e18_per_ohm_m_s": {"300 K": 1.2, "600 K": 4.5, "900 K": 9.1}, "undoped_conductivity_over_relaxation_time_by_axis_1e18_per_ohm_m_s": {"a": {"300 K": 1.4, "600 K": 5.3, "900 K": 11}, "c": {"300 K": 0.82, "600 K": 2.8, "900 K": 5.3}}, "undoped_carriers_of_each_sign_per_cm3": {"300 K": 5e+18, "600 K": 2.2e+19, "900 K": 5.2e+19}, "fermi_level_below_the_valence_band_top_eV": {"300 K": [-0.01, 0.01, 0.09, 0.26], "600 K": [-0.05, -0.03, 0.05, 0.24], "900 K": [-0.08, -0.07, 0.0, 0.22]}, "conductivity_mass_in_electron_masses": {"300 K": [0.4, 0.42, 0.47, 0.6], "600 K": [0.5, 0.5, 0.52, 0.63], "900 K": [0.57, 0.57, 0.58, 0.67]}, "seebeck_mass_in_electron_masses": {"300 K": [0.92, 0.96, 1.2, 1.9], "600 K": [1.4, 1.4, 1.5, 1.8], "900 K": [1.6, 1.6, 1.6, 1.7]}, "highest_power_factor_over_relaxation_time_1e10_W_per_m_K2_s": {"300 K": 16, "600 K": 46, "900 K": 70}, "doping_at_that_power_factor_per_cm3": {"300 K": 4e+20, "600 K": 7e+20, "900 K": 9e+20}, "seebeck_coefficient_at_that_power_factor_microvolt_per_K": {"300 K": 83, "600 K": 121, "900 K": 133}, "with_a_coefficient_of_at_least_100_microvolt_per_K": {"highest_power_factor_over_relaxation_time_1e10_W_per_m_K2_s": {"300 K": 15}, "doping_at_that_power_factor_per_cm3": {"300 K": 3e+20}, "seebeck_coefficient_at_that_power_factor_microvolt_per_K": {"300 K": 101}}, "gap_of_these_bands_eV": 0.01}, "structure": {"cell": {"a": 5.803, "c": 12.229}, "sites": [["Cd", "4d", 0, 0.5, 0.25], ["Sn", "2a", 0, 0, 0], ["Si", "2b", 0, 0, 0.5], ["As", "8i", 0.2289, 0.2289, 0.3814]], "relaxed_in": "r²SCAN+rVV10", "starting_structure": "a calculated one from the Alexandria database"}, "ground_state": {"method": "r²SCAN+rVV10", "program": "dft", "energy_above_hull_meV_per_atom": 48, "magnetic_order": "none"}, "notes_on_the_results": {"notes": ["The undoped crystal's own electrons and holes change the coefficient by 10 μV/K or more up to 10¹⁹ per cm³ at 300 K, up to 10²⁰ at 600 K and up to 10²⁰ at 900 K, and the second set's often at heavier doping and lower temperature too. Those values, of which some even have their sign reversed, hang on the gap, and on giving electrons and holes the same relaxation time. r²SCAN usually makes a gap too narrow.", "The bands have next to no gap or overlap, against a gap or overlap of under 0.05 eV without spin–orbit coupling. A narrow gap or an overlap can change much with the method, and these results with it.", "Within 0.3 eV of their top, the valence bands have maxima at a point near k = (0, 0, 0.14) (2 valleys), at the zone-boundary point k = (0.5, 0.5, 0) (one valley, 0.14 eV lower) and at a point near k = (0, 0, 0.08) (2 valleys, 0.17 eV lower). Here k is in the reciprocal axes of the conventional cell. Valleys with a barrier of under 15 meV between them count as one.", "If the real crystal has a gap, even HSE06 may leave it too narrow or closed, since the structure was relaxed without one, which can move the bonds that set it.", "The highest power factor is sought among the dopings of 10¹⁷ to 10²¹ per cm³ that give the coefficient the carriers' own sign, and leave the Fermi level within 0.5 eV of the gap. At 300 K its coefficient is under 100 μV/K in size, so the carriers' own conduction of heat would leave a poor thermoelectric.", "The remaining notes are on the crystal's structure and ground state.", "Another structure of this formula, one from OQMD in space group I-4, lies 46 meV per atom below the crystal.", "The ground state's bands, in r²SCAN+rVV10, touch or overlap only slightly, and that functional can close a real gap."]}, "run_times": {"this_property": ["r²SCAN single point, 2 runs (8 atoms): 7 s (75 k-points) and 21 s (432 k-points) on 4 vCPUs.", "r²SCAN single point with band energies, 3 runs (8 atoms, 245 k-points): from 11 s (bands at 3 k-points) to 23 s (bands at 105 k-points) on 4 vCPUs, summing to 47 s.", "r²SCAN single point with band energies (8 atoms, 245 k-points, bands at 336 k-points): 32 s on 16 vCPUs (AMD EPYC).", "r²SCAN+SOC single point with band energies, 4 runs (8 atoms, 245 k-points): from 19 s (bands at 27 k-points) to 37 s (bands at 96 k-points) on 16 vCPUs (AMD EPYC), summing to 2.0 min.", "BoltzTraP2, band interpolation and Boltzmann transport (8 atoms, 10 bands, 304 irreducible k-points): 8 s on 4 vCPUs (Intel Xeon).", "BoltzTraP2, band interpolation and search for valleys (8 atoms, 10 bands, 304 irreducible k-points): 10 s on 4 vCPUs (Intel Xeon).", "Together these used 47 vCPU-minutes."]}}